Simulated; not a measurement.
{"formula": "Na3PuO4(O2)", "space_group": "P2_1/c", "property": "altermagnetism and spin splitting", "method": {"name": "r²SCAN", "program": "dft", "known_error": "Its classing of a given order agreed with a second analysis for all 137 antiferromagnets in our tests, so it is as sure as the calculated order and structure."}, "notes": ["These values belong to the calculated collinear order, which may well not be the real one, and another order would have others.", "The values leave out spin–orbit coupling.", "The remaining notes are on the crystal's structure and ground state.", "A partly filled 5f shell has several states in r²SCAN, and a calculation can end in one that is up to 0.1 eV per atom above the lowest, with another gap and another ranking of the magnetic orders.", "The moments on plutonium are the spins alone, without the orbital moment, which opposes the spin and is usually as large or larger. The real moments on plutonium, and their order, may be quite different, or they may vanish.", "r²SCAN puts the filled 5f levels of plutonium too high and the empty ones too low, so the real gap may be much wider than r²SCAN's, as it was by 1.5 to 2 eV in our tests of three dioxides.", "With spin–orbit coupling a gap in r²SCAN is usually too narrow, so it needn't be nearer the real one than the gap without.", "r²SCAN can choose the wrong magnetic order, or give one to a crystal that really has none."], "caution": "The crystal's structure or ground state is in some doubt; see the notes after the results.", "values": {"is_altermagnet": false, "largest_spin_moment_within_a_sphere_μB": 1.01, "best_other_order_less_best_altermagnet_meV_per_magnetic_atom": -1.4}, "structure": {"cell": {"a": 5.305, "b": 6.056, "c": 9.929, "beta": 122.09}, "sites": [["Na", "2a", 0, 0, 0], ["Na", "4e", 0.2468, 0.051, 0.7669], ["Pu", "2d", 0.5, 0, 0.5], ["O", "4e", 0.102, 0.5924, 0.0196], ["O", "4e", 0.2367, 0.0478, 0.2765], ["O", "4e", 0.4555, 0.2032, 0.0326]], "relaxed_in": "r²SCAN", "starting_structure": "a calculated one from the Alexandria database"}, "ground_state": {"method": "r²SCAN", "program": "dft", "energy_above_hull_meV_per_atom": 62, "magnetic_order": "antiferromagnetic"}, "notes_on_the_results": {"notes": ["In the calculated order, spins are opposed in all of the Pu–Pu pairs at 5.30 Å and in half at 5.82 Å. The real crystal's pattern can be another.", "It isn't an altermagnet, since a translation takes one spin's atoms to the other's, which makes the two spins' bands the same at every k-point. Of the orders that were searched, the best altermagnet lies 1.4 meV per Pu higher. That compares the best order of each sort on the structure and k-points of the search's rougher runs, and so leaves out what each gains by relaxing.", "The remaining notes are on the crystal's structure and ground state.", "The ground state's band edges weren't searched for again with spin–orbit coupling, so its gap with that may be too wide."]}}